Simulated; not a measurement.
{"formula": "InGaAl2Cl8", "space_group": "P-3m1", "property": "electric field gradients and quadrupole couplings", "method": {"name": "r²SCAN+rVV10", "program": "dft", "known_error": "In our tests on 74 crystals, 83 quadrupole couplings of various elements lay typically 10% from the measured ones, and within 25% four times in five, though small ones can be far off."}, "notes": ["The gradients are for atoms at rest. Vzz is the tensor's principal value of largest size. A coupling is the size of eQVzz/h, for the isotope's tabulated quadrupole moment Q (Stone, IAEA, INDC(NDS)-0833, 2021). A site's number counts its element's sites in the structure's order.", "Spin–orbit coupling is left out, which can move the gradients at and beside In. In our tests it moved some heavy elements' by next to nothing, and Bi's in Bi₂Se₃ by over half.", "The remaining notes are on the crystal's structure and ground state.", "The gap of a halide in r²SCAN+rVV10 is typically 25 to 35% too narrow, by our tests."], "values": {"sites": {"In": {"Vzz_1e21_V_per_m2": -3.33, "asymmetry": 0.0, "isotope": "115In", "quadrupole_coupling_size_MHz": 62.1, "highest_NQR_line_MHz": 10.4}, "Ga": {"Vzz_1e21_V_per_m2": -1.04, "asymmetry": 0.0, "isotope": "69Ga", "quadrupole_coupling_size_MHz": 4.32, "highest_NQR_line_MHz": 2.16}, "Al": {"Vzz_1e21_V_per_m2": -0.93, "asymmetry": 0.0, "isotope": "27Al", "quadrupole_coupling_size_MHz": 3.3, "highest_NQR_line_MHz": 0.989}, "Cl1": {"Vzz_1e21_V_per_m2": 11.5, "asymmetry": 0.0, "Vzz_axis": "along c (towards a neighbouring Al)", "isotope": "35Cl", "quadrupole_coupling_size_MHz": 22.7, "highest_NQR_line_MHz": 11.3}, "Cl2": {"Vzz_1e21_V_per_m2": 12.2, "asymmetry": 0.36, "Vzz_axis": "towards a neighbouring Al", "isotope": "35Cl", "quadrupole_coupling_size_MHz": 24.1, "highest_NQR_line_MHz": 12.3}}}, "structure": {"cell": {"a": 7.05, "c": 9.342}, "sites": [["In", "1a", 0, 0, 0], ["Ga", "1b", 0, 0, 0.5], ["Al", "2d", "1/3", "2/3", 0.1857], ["Cl", "2d", "1/3", "2/3", 0.9585], ["Cl", "6i", 0.1686, 0.8314, 0.2679]], "relaxed_in": "r²SCAN+rVV10", "starting_structure": "a calculated one from the Alexandria database"}, "ground_state": {"method": "r²SCAN+rVV10", "program": "dft", "energy_above_hull_meV_per_atom": 76, "magnetic_order": "none"}, "notes_on_the_results": {"notes": ["By Löwdin's projections, Cl1's p orbital along the axis of Vzz holds 1.69 electrons, and the two across it 1.89 each on average; Cl2's p orbital along the axis of Vzz holds 1.67 electrons, and the two across it 1.89 each on average. These counts move charge from anions to cations, so they compare only between sites with like neighbours, and to about 0.03 electron. In our tests such counts followed large changes of a gradient, but not always those of about 10%."]}, "run_times": {"this_property": ["r²SCAN+rVV10 single point with electric field gradients (12 atoms, 108 k-points): 36 s on 4 vCPUs (Intel Xeon).", "r²SCAN+rVV10 single point (12 atoms, 108 k-points): 40 s on 4 vCPUs (Intel Xeon).", "Together these used 5.1 vCPU-minutes."]}}